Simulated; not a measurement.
{"formula": "Bi2CdO4", "space_group": "I4_1/amd", "property": "elastic stiffness", "method": {"name": "r²SCAN, from the stresses under strains of about 1% with the atoms relaxed, at 0 K", "program": "dft", "known_error": "In our tests of r²SCAN on semiconductors and insulators without moments, the bulk modulus was typically 6% from the measured one (167 crystals), and the shear modulus 4%, mostly too high (57)."}, "notes": ["The constants are the independent ones, in Voigt's notation, with x along a and y in the plane of a and b.", "The first three moduli are a polycrystal's, as Hill's means of Reuss's and Voigt's bounds, and they give the sound speeds and the Debye temperature. The hydrostatic bulk modulus is a single crystal's, in the limit of zero pressure. The minimum conductivity is Cahill's estimate of what vibrations alone would carry in the same solid fully disordered, at high temperature, and isn't the crystal's.", "An elastically stable crystal can still have unstable vibrations.", "The values leave out spin–orbit coupling."], "structure": {"origin_choice": 2, "cell": {"a": 14.577, "c": 9.331}, "sites": [["Bi", "16g", 0.1581, 0.4081, 0.875], ["Bi", "16h", 0, 0.1107, 0.2231], ["Cd", "16f", 0.3907, 0, 0], ["O", "16g", 0.3945, 0.6445, 0.875], ["O", "16h", 0, 0.0178, 0.6848], ["O", "32i", 0.1559, 0.052, 0.1179]], "relaxed_in": "r²SCAN", "starting_structure": "a measured one from the Crystallography Open Database"}, "values": {"bulk_modulus_GPa": 33.6, "shear_modulus_GPa": 19.8, "young_modulus_GPa": 49.6, "poisson_ratio": 0.25, "elastically_stable": true, "elastic_constants_GPa": {"C11": 52.8, "C12": 17.9, "C13": 19.4, "C33": 93.2, "C44": 20.7, "C66": 13.7}, "density_g_per_cm3": 7.96, "hydrostatic_bulk_modulus_GPa": 32.5, "bulk_modulus_bounds_GPa": [32.5, 34.7], "shear_modulus_bounds_GPa": [19.0, 20.5], "universal_anisotropy_index": 0.45, "bulk_over_shear_modulus": 1.7, "young_moduli_along_x_y_z_GPa": [44.8, 44.8, 82.6], "linear_compressibilities_along_x_y_z_per_TPa": [12.6, 12.6, 5.47], "longitudinal_sound_speed_km_per_s": 2.74, "transverse_sound_speed_km_per_s": 1.58, "mean_sound_speed_km_per_s": 1.75, "debye_temperature_K": 200, "minimum_lattice_thermal_conductivity_W_per_m_K": 0.48}, "ground_state": {"method": "r²SCAN", "program": "dft", "energy_above_hull_meV_per_atom": 0, "magnetic_order": "none"}, "notes_on_the_results": {"notes": ["The remaining notes are on the crystal's structure and ground state.", "Without spin–orbit coupling, a wide gap in r²SCAN of an oxide of Bi is typically within about 10% of the measured edge of absorption."]}, "run_times": {"this_property": ["r²SCAN relaxation in a fixed cell for the elastic constants, 3 runs (56 atoms, 24 k-points, 6 steps): 6 to 7 s each on one H100 GPU, summing to 21 s.", "r²SCAN relaxation in a fixed cell for the elastic constants (56 atoms, 24 k-points, 6 steps): 82 s on 16 vCPUs (Intel Xeon).", "r²SCAN relaxation in a fixed cell for the elastic constants (56 atoms, 24 k-points, 3 steps): 1.8 min on 4 vCPUs (Intel Xeon 6975P-C).", "Together these used 29 vCPU-minutes and 21 s of an H100."]}}